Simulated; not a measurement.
{"formula": "GaSb", "space_group": "F-43m", "property": "point defect", "of": {"defect": "Zn on Ga's site"}, "method": {"name": "HSE06 supercell at one k-point, with the atoms relaxed from where r²SCAN+rVV10 left them after a search in PBEsol, and corrected for its size, with r²SCAN+rVV10's changes of energy in a larger supercell of 128 atoms", "program": "VASP 6.6.1, with our DFT code for the band gap and the permittivities, and pydefect 0.10.1 for the correction", "known_error": "Only two deep acceptors' levels were checked, which were 0.06 and 0.13 eV deeper than measured; those tests had no larger supercell and no relaxation in the hybrid."}, "notes": ["Only the nearest neighbours are listed, so longer bonds may be left out.", "A shallow level's depth isn't the hybrid's own, since the model takes its mass and permittivity from the study in r²SCAN.", "The remaining notes are on the crystal's structure and ground state.", "Without spin–orbit coupling, a narrow gap in r²SCAN+rVV10 of a compound of Sb, Te, Hg or Tl can be too wide as well as too narrow.", "With spin–orbit coupling a gap in r²SCAN+rVV10 is usually too narrow, so it needn't be nearer the real one than the gap without."], "caution": "Some of these results are doubtful; see the notes after them.", "structure": {"cell": {"a": 6.104}, "sites": [["Ga", "4a", 0, 0, 0], ["Sb", "4c", 0.25, 0.25, 0.25]], "relaxed_in": "r²SCAN+rVV10", "starting_structure": "a calculated one from the Materials Project"}, "values": {"host_band_gap_eV": 0.87, "stable_charges": [0, -1], "transition_levels": [{"charges": "0/-1", "above_valence_band_eV": 0.02, "below_conduction_band_eV": 0.86, "kind": "shallow acceptor"}]}, "measured": ["Measured on GaSb (zincblende, F-43m): defect level above the valence band 0.037 eV (for Zn, acceptor, approximate).", "Measured on GaSb (F-43m): defect level above the valence band 0.037 eV (for Zn, acceptor)."], "ground_state": {"method": "r²SCAN+rVV10", "program": "our DFT code", "energy_above_hull_meV_per_atom": 0, "magnetic_order": "none"}, "notes_on_the_results": {"notes": ["Charges from +1 to −1 were calculated, in a supercell of 54 atoms whose images lie 12.9 Å apart. There, at one mean-value k-point, away from Γ, VASP relaxed six defect structures with PBEsol, and then, with r²SCAN+rVV10, the best at each charge that the defect held. A relaxation stops, often at its first step in the second functional, once it is predicted to gain under 4 meV more in the first or 8 meV in the second, and that gain is counted. One that runs out of steps may have up to 50 meV left. The size correction (after Kumagai and Oba) uses a static permittivity of 16.2. Across a direct gap of only 0.52 eV that permittivity may be too large, and so the correction too small.", "VASP then relaxed the perfect cell and two of the defect's structures in HSE06, on the same lattice but without dispersion forces. The perfect cell's atoms hardly moved. The valence-band top is the perfect cell's highest level, moved by r²SCAN's step from its k-point to the true top, and the gap of 0.9 eV is HSE06's by our DFT code. These values leave out spin–orbit coupling, which narrows the ground state's gap by 0.22 eV.", "With r²SCAN+rVV10, VASP also relaxed the states that are stable or nearly so in a larger supercell, of 128 atoms whose images lie 17.3 Å apart, and corrected them likewise. That changed their energies by 0.00 eV at −1. HSE06 wasn't run in that cell, and its energies at those charges are given the same changes.", "As the Fermi level rises through the gap, the defect's charge goes from 0 to −1. (0/−1) is shallow: no deeper state of its hole was found, and a hydrogen-like model with a calculated band mass of 0.31 free-electron masses binds it by roughly 0.016 eV. No positive state was found to be stable in the gap.", "Counting from the valence-band top, the study from r²SCAN+rVV10's energies, in the same gap, has (0/−1) shallow, about 0.016 eV from the valence-band top by a hydrogen-like model.", "At a charge of −1, it has 4 Sb at 2.61 Å, where Ga had 4 Sb at 2.64 Å.", "In HSE06 some of the charge is in a band at a charge of 0, so that state is left out.", "The defect's own relaxation in HSE06 gained 0.01 eV at −1.", "These further numbers aren't settled. A state at a charge of 0 isn't counted, since some of the charge is in a band. If it is counted, then by HSE06's own states, at 0 and −1, (0/−1) lies 0.13 eV above the valence-band top. The energy of so spread a hole depends on the cell. At its one k-point, the perfect crystal's highest filled level lies 0.14 eV below the valence-band top, and the hole gains up to 0.09 eV by exchange with itself."]}, "run_times": {"this_property": ["Our DFT code, r²SCAN single point, 2 runs (2 atoms): 3 s (6×6×6 k-mesh) and 4 s (9×9×9 k-mesh) on 4 vCPUs (AMD EPYC).", "Our DFT code, r²SCAN single point with band energies, 3 runs (2 atoms, 7×7×7 k-mesh): from 3 s (bands at 9 k-points) to 5 s (bands at 83 k-points) on 4 vCPUs (AMD EPYC), summing to 12 s.", "Our DFT code, HSE06 single point with band energies (2 atoms, 7×7×7 k-mesh, bands at 3 k-points): 19 s on 16 vCPUs (AMD EPYC).", "Our DFT code, r²SCAN DFPT Γ-point phonons, permittivity and Born charges with their ground state (2 atoms, 9×9×9 k-mesh, 9×9×9 k-mesh for the density and further k-points of its own for the field's response): 13 s on 4 vCPUs (AMD EPYC).", "pydefect, finite-size charge corrections, 7 runs: 2 s each on 4 vCPUs, summing to 14 s.", "Its runs, timed or not, include those on the perfect crystal, and the semilocal search for the defect's structures."]}}